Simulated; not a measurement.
{"formula": "NaLi2CeBi2", "space_group": "P-3m1", "property": "refractive index and optical absorption", "method": {"name": "r²SCAN+rVV10 by independent particles, moved to HSE06's gap, without excitons, local fields, phonons or spin–orbit coupling", "program": "dft", "known_error": "In our test on PbTe, whose gap spin–orbit coupling nearly closes, this method falsely made it a solar cell of 28% efficiency."}, "notes": ["In a magnet one shift for all transitions is crude, and those within an ion's own shell, which colour many such crystals, are missing. With Bi, spin–orbit coupling could lower the edge by anything from almost nothing to about 1.2 eV, and no value from this spectrum is corrected for that. If p, d or f levels of Bi form a band edge, spin–orbit coupling mixes them, which can brighten a weak or forbidden transition, though not one that parity forbids. r²SCAN+rVV10 misplaces the f levels of Ce, so the transitions from or to them are unreliable.", "Spin–orbit coupling, which is left out, splits a partly filled f shell, and may change the gap and this spectrum markedly.", "The onsets share the error of HSE06's gap. We have no test on such magnets, and in our tests on 44 magnetic insulators of 3d metals HSE06 missed the measured gap by 0.7 eV on average.", "The remaining notes are on the crystal's structure and ground state.", "r²SCAN leaves the 4f electron of trivalent Ce at the Fermi level, which can make an insulator a metal. A partly filled 4f shell has several states in r²SCAN, and a calculation can end in one that is up to 0.1 eV per atom above the lowest.", "The ground state's two gaps alone don't show whether spin–orbit coupling has inverted the bands.", "In our tests on intermetallic compounds and pnictides of trivalent Ce, HSE06 narrowed the gap in over a third, and widened it in most others. So the gap in r²SCAN+rVV10 can be too wide as well as too narrow.", "With spin–orbit coupling a gap in r²SCAN+rVV10 is usually too narrow, unless the bands are inverted, so it needn't be nearer the real one than the gap without.", "r²SCAN+rVV10 can choose the wrong magnetic order, or give one to a crystal that really has none."], "caution": "Some of these results are doubtful; see the notes after them.", "values": {"refractive_index_at_long_wavelengths": 3.77, "electronic_permittivity": 14.2, "refractive_index_at_589_nm": 3.78, "refractive_index_at_589_nm_by_polarisation": {"across c": 3.87, "along c": 3.67}, "birefringence_at_long_wavelengths": 0.018, "birefringence_at_589_nm": 0.212, "abbe_number": null, "onset_of_direct_absorption_at_1_per_μm_eV": 0.95, "onset_above_band_gap_eV": 0.42, "onset_of_direct_absorption_at_10_per_μm_eV": 1.23, "direct_absorption_at_589_nm_per_μm": 51, "efficiency_of_an_ideal_solar_cell_0.5_μm_thick_by_direct_absorption_percent": 12.4}, "structure": {"cell": {"a": 4.781, "c": 7.652}, "sites": [["Na", "1a", 0, 0, 0], ["Li", "2d", "1/3", "2/3", 0.1565], ["Ce", "1b", 0, 0, 0.5], ["Bi", "2d", "1/3", "2/3", 0.7463]], "relaxed_in": "r²SCAN+rVV10", "starting_structure": "a calculated one, made by putting other elements into a structure from the Materials Project or the Crystallography Open Database and relaxing it with the learned potential PET-OMat"}, "ground_state": {"method": "r²SCAN+rVV10", "program": "dft", "energy_above_hull_meV_per_atom": 0, "magnetic_order": "antiferromagnetic"}, "notes_on_the_results": {"notes": ["Spin–orbit coupling takes much of r²SCAN+rVV10's gap, so this spectrum, which lacks it, may be far from the real one.", "Every transition is moved down by 0.15 eV, which makes the least direct gap 0.72 eV, as in HSE06. The band gap in HSE06 is 0.53 eV, and without phonons nothing is absorbed between the two.", "The transition across r²SCAN+rVV10's least direct gap is forbidden or nearly so: its Kane energy 2|p|²/m is under 0.01 eV. The first transition at that point whose mean Kane energy is 1 eV or more lies 0.71 eV higher.", "The polarisations' onsets lie close together: their spread, from where one reaches 1 per μm to where all do, is 0.07 eV.", "Up to 8 eV, the mean ε₂, smoothed by 0.1 eV, has a peak of 17 at 2.0 eV.", "Light of 589 nm lies above the direct gap, so the index there is the real part of a complex one, which we haven't tested and which can change fast with the wavelength. The mean index doesn't rise from 656 nm to 486, where it is 4.25 and 3.06, so it has no Abbe number.", "Sunlight (AM1.5G) offers 65.9 mA/cm² above the band gap of 0.53 eV, of which a film 500 nm thick on a mirror, with no reflection at its front, absorbs 51.6 by direct transitions. With only the radiative loss of a perfect absorber with that gap, a film's efficiency would be 12.4%.", "The order of its spins splits polarisations that the given structure makes alike, so the spread of the onsets is unsure, and the birefringence may owe something to that order."]}, "run_times": {"this_property": ["HSE06 single point with band energies, 2 runs (12 atoms, 45 k-points, bands at 7 k-points, spin-polarised): 6.2 to 6.5 min each on 16 vCPUs (AMD EPYC).", "PBEsol+U single point, 2 runs (12 atoms, 12 k-points, spin-polarised): 7 to 46 s each on 4 vCPUs (AMD EPYC).", "PBEsol+U search for the lowest filling of the orbitals (12 atoms, 12 k-points, spin-polarised, light settings): 32 s on 4 vCPUs (AMD EPYC).", "r²SCAN+rVV10 single point with independent-particle optics, 2 runs (12 atoms, 144 k-points, spin-polarised): 53 s (1 k-point for the optics, 43 empty bands) and 8.4 min (80 empty bands, k·p interpolation between the k-points) on 16 vCPUs.", "Together these used 6.0 vCPU-hours."]}}